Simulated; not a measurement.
{"formula": "Y8GeP3S4", "space_group": "R-3m", "property": "plasma frequency and Fermi velocity", "method": {"name": "r²SCAN", "program": "The DFT code and BoltzTraP2 26.3.1", "known_error": "In our tests on 28 metals, its plasma frequencies missed the measured ones by 13% in the median and were mostly too high, most of all in the magnets Fe and FeSn, at 1.7 and 2.6 times the measured."}, "notes": ["BoltzTraP2 interpolated the bands from 1156 irreducible k-points. The sums over the Fermi surface are at 300 K, without spin–orbit coupling. The plasma frequency is Drude's, unscreened. All electrons are taken to have one mean free path λ, which isn't calculated. Correlations that make electrons heavier are left out."], "values": {"plasma_frequency_eV": 4.55, "rms_fermi_velocity_1e5_m_per_s": 8.26, "resistivity_times_mean_free_path_1e-16_ohm_m2": 19.8, "lowest_plasma_frequency_eV": 4.46, "highest_plasma_frequency_eV": 4.59, "resistivity_times_mean_free_path_along_best_axis_1e-16_ohm_m2": 19.6, "resistivity_times_mean_free_path_along_worst_axis_1e-16_ohm_m2": 20.4}, "structure": {"cell": {"a": 7.982, "c": 19.531}, "sites": [["Y", "6c", 0, 0, 0.2531], ["Y", "18h", 0.166, 0.834, 0.5856], ["Ge", "3a", 0, 0, 0], ["P", "9e", 0.5, 0, 0], ["S", "3b", 0, 0, 0.5], ["S", "9d", 0.5, 0, 0.5]], "relaxed_in": "r²SCAN", "starting_structure": "a calculated one from the Alexandria database"}, "ground_state": {"method": "r²SCAN", "program": "dft", "energy_above_hull_meV_per_atom": 7, "magnetic_order": "none"}, "notes_on_the_results": {"notes": ["The plasma frequency is 4.59 eV in the ab plane and 4.46 along c, with a root mean square of 4.55. On their own k-mesh, these sums have 0.26 states per eV and atom at the Fermi level.", "The resistivity times λ is 19.6 × 10⁻¹⁶ Ω m² in the ab plane and 20.4 along c, with a harmonic mean of 19.8."]}, "run_times": {"this_property": ["r²SCAN single point with band energies, 9 runs (16 atoms, 5×5×5 k-mesh): from 8 s (bands at 32 k-points) to 52 s (bands at 1,156 k-points) on 16 vCPUs (AMD EPYC), summing to 3.6 min.", "BoltzTraP2, band interpolation and Boltzmann transport, 5 runs (16 atoms, 4 bands): from 5 s (32 irreducible k-points) to 9 s (1,156 irreducible k-points) on 4 vCPUs (AMD EPYC), summing to 30 s.", "Together these used 60 vCPU-minutes."]}}